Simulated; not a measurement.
{"formula": "Al2O3", "space_group": "R-3c", "property": "the volume at which its energy is least, and the bulk modulus", "method": {"name": "AFQMC on the volume, starting from the crystal as relaxed in r²SCAN", "program": "Our DFT code; VASP 6.6.1", "by_quantity": ["bulk modulus: AFQMC, under hydrostatic pressure; in a supercell of 10 atoms, carried to the infinite crystal by the RPA", "volume: AFQMC; in a supercell of 10 atoms, carried to the infinite crystal by the RPA"], "in_general": "Auxiliary-field quantum Monte Carlo (AFQMC), without a constraint, in a supercell of up to 168 electrons, carried to the infinite crystal by Hartree–Fock and the random-phase approximation (RPA). It takes three volumes, without vibrations. For twelve simple crystals its volumes lay 0.9% above the measurements in Goldzak et al. (2022) on average, and r²SCAN's 1.2%. Its bulk moduli missed by 2% (at most 8%), and r²SCAN's by 3%. Our DFT code does the random walk, with harder atomic datasets than a ground state's, at their own cutoff. VASP gives Hartree–Fock and the RPA. Our own scripts choose the supercells, extrapolate in the basis and the k-mesh, and add the parts.", "caveats": ["Our DFT code calculated the energy by auxiliary-field quantum Monte Carlo (AFQMC) at 7.69, 8.50 and 9.39 Å³ per atom, in a supercell of 10 atoms at one k-point, with a basis made from PBEsol's orbitals. VASP carried it to the infinite crystal by the random-phase approximation (RPA) on Hartree–Fock orbitals. The cell's shape changes as it does under a slight pressure in r²SCAN. At each volume, r²SCAN relaxed the atoms.", "The errors are judged from the walk's noise, and from our tests on other crystals against measurements and in larger supercells.", "Correlation in the outer cores of Al and As is left out here, and in tests with the RPA that omission enlarged three compounds' volumes by 0.7 to 2.5%."]}, "notes": ["Our DFT code calculated the energy by auxiliary-field quantum Monte Carlo (AFQMC) at 7.69, 8.50 and 9.39 Å³ per atom, in a supercell of 10 atoms at one k-point, with a basis made from PBEsol's orbitals. VASP carried it to the infinite crystal by the random-phase approximation (RPA) on Hartree–Fock orbitals. The cell's shape changes as it does under a slight pressure in r²SCAN. At each volume, r²SCAN relaxed the atoms.", "The errors are judged from the walk's noise, and from our tests on other crystals against measurements and in larger supercells. The curve's shape is r²SCAN's: the volume takes only its slope from AFQMC, and the bulk modulus its curvature too."], "structure": {"cell": {"a": 4.759, "c": 12.995}, "sites": [["Al", "12c", 0, 0, 0.1481], ["O", "18e", 0.3064, 0, 0.25]], "relaxed_in": "r²SCAN", "starting_structure": "a measured one from the Crystallography Open Database"}, "values": {"volume_by_AFQMC_in_Å³_per_atom": 8.58, "correction_by_AFQMC_to_the_volume_in_%": 0.9, "bulk_modulus_by_AFQMC_in_GPa": 255}, "notes_on_the_results": {"notes": ["Volume by AFQMC: 8.58 ± 0.09 Å³ per atom, with the atoms at rest, which is 0.9% larger than r²SCAN's 8.50. The difference is no more than the error, so it doesn't settle which volume is the larger.", "Bulk modulus by AFQMC: 255 ± 16 GPa, at that volume. On the same path r²SCAN gives 256 GPa, at its own volume.", "From the smallest volume to the largest, AFQMC's energy changes by −34 meV per atom, and r²SCAN's by −9. Of AFQMC's, Hartree–Fock gives 54, the RPA's correlation −25 and the walk −63.", "Found in the same way, and set against r²SCAN's, the volume with Hartree–Fock alone is about 2% smaller, and with the RPA on Hartree–Fock orbitals it is about 1% smaller."], "on_the_method": {"uncertainty_of_the_calculation": {"bulk modulus": "16 GPa", "volume": "0.09 Å³ per atom"}}}, "run_times": {"this_calculation": ["Our DFT code, PBEsol ground state (10 atoms, 48 k-points): 2 s on 4 vCPUs (AMD EPYC).", "Our DFT code, r²SCAN relaxation in a fixed cell, 4 runs (10 atoms, 448 k-points): from 4 s (3 steps) to 12 s (4 steps) on 16 vCPUs (Intel Xeon), summing to 30 s.", "Our DFT code, r²SCAN relaxation in a fixed cell (10 atoms, 448 k-points, 4 steps): 37 s on 4 vCPUs (Intel Xeon).", "Our DFT code, free-projection AFQMC energy with its PBEsol orbitals, 3 runs (10 atoms, 1 k-point, 48 correlated electrons, 156 orbitals): from 6.0 min (statistical error of 0.6 meV per atom) to 10 min (statistical error of 0.7 meV per atom) on 16 vCPUs (Intel Xeon), summing to 25 min."]}}